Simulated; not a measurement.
{"formula": "PbS", "space_group": "Pnma", "property": "dielectric response", "method": {"name": "r²SCAN perturbation theory for the field, and r²SCAN+rVV10 finite displacements for the vibrations, at 0 K", "program": "dft", "known_error": "In our tests of r²SCAN on salts of Pb or Bi, without spin–orbit coupling, the static permittivity was typically 17% from the measured one and up to 68% (12 crystals), and the electronic permittivity was typically 26% too low where it was over 10 (6 crystals)."}, "notes": ["The indices and the reflectance, at normal incidence, hold well below the gap and above the vibrations, and the polarisability is by Clausius and Mossotti's relation. A single permittivity is a mean over directions, and the single index and the reflectance follow from the mean electronic permittivity. The principal indices are listed lowest first, and the birefringence is their spread.", "Tensors have x along a and y in the plane of a and b, and a Born tensor is that of the atom at its site's listed position, with a row for each direction of the field.", "The listed frequencies are harmonic, at Γ and transverse, with each degenerate set given once. Stability away from Γ wasn't calculated.", "The remaining notes are on the crystal's structure and ground state.", "Without spin–orbit coupling, the gap in r²SCAN+rVV10 of a compound of Pb, Bi or Po can be far wider than the real one, as it is in PbTe and Bi₂Te₃.", "With spin–orbit coupling a gap in r²SCAN+rVV10 is usually too narrow, so it needn't be nearer the real one than the gap without."], "caution": "Some of these results are doubtful; see the notes after them.", "values": {"static_permittivity": 48.7, "electronic_permittivity": 11.6, "ionic_permittivity": 37.1, "refractive_index": 3.4, "principal_refractive_indices": [3.164, 3.451, 3.57], "birefringence": 0.406, "reflectance_below_the_gap": 0.297, "electronic_polarisability_Å3_per_formula_unit": 9.74, "static_permittivity_tensor": [[22.6, 0, 0], [0, 75.9, 0], [0, 0, 47.5]], "electronic_permittivity_tensor": [[10.0, 0, 0], [0, 12.7, 0], [0, 0, 11.9]], "born_charges_e": [{"site": "Pb", "mean": 3.79, "tensor": [[3.24, 0, -0.32], [0, 4.26, 0], [-0.53, 0, 3.87]]}, {"site": "S", "mean": -3.79, "tensor": [[-3.24, 0, 0.13], [0, -4.26, 0], [0.26, 0, -3.87]]}], "infrared_active_frequencies_cm-1": [44, 81, 99, 123, 165, 182, 219], "permittivity_that_each_adds": [0.36, 1.27, 21.1, 10.6, 1.4, 2.43, 0.01], "other_optical_frequencies_cm-1": [14, 25, 39, 46, 49, 53, 64, 106, 130, 158, 160, 174, 191, 262], "highest_polar_longitudinal_frequency_cm-1": 259}, "measured": ["Measured on PbS (Fm-3m): electronic permittivity 17 (298 K).", "Measured on PbS (NaCl type, Fm-3m): electronic permittivity 17.2 (300 K).", "Measured on PbS (Fm-3m): highest zone-centre phonon 65.04 cm⁻¹ (300 K, zone-centre TO phonon).", "Measured on PbS (Fm-3m): highest zone-centre phonon 65 cm⁻¹ (at 300 K).", "Measured on PbS (Fm-3m): refractive index 4 (at 1000 nm).", "Measured on PbS (Fm-3m): refractive index 3.9 (at 589 nm).", "Measured on PbS (galena, Fm-3m): refractive index 4.3 (at 589 nm).", "Measured on PbS (Fm-3m): static permittivity 170.", "Measured on PbS (rock salt, Fm-3m): static permittivity 170 (low-frequency).", "Measured on PbS (rock salt, Fm-3m): static permittivity 169.", "Measured on PbS (cubic, Fm-3m): zone-centre LO phonon 223 cm⁻¹.", "Measured on PbS (cubic, Fm-3m): zone-centre LO phonon 212 cm⁻¹.", "Measured on PbS (phase not stated): zone-centre LO phonon 26.3 meV, or 212 cm⁻¹ (4.2 K, tunnel diode conductance)."], "structure": {"cell": {"a": 11.773, "b": 4.202, "c": 4.236}, "sites": [["Pb", "4c", 0.1253, 0.25, 0.1369], ["S", "4c", 0.3566, 0.25, 0.0792]], "relaxed_in": "r²SCAN+rVV10", "starting_structure": "a calculated one from the Materials Project"}, "ground_state": {"method": "r²SCAN+rVV10", "program": "dft", "energy_above_hull_meV_per_atom": 14, "magnetic_order": "none"}, "notes_on_the_results": {"notes": ["Light that passes straight through the layers has indices of 3.451 and 3.570, which differ by 0.119.", "Of the 37.1 that the ions add to the mean permittivity, 21.1 comes from the vibration at 99 cm⁻¹ (kinetic energy 87% S and 13% Pb) and 10.6 from that at 123 cm⁻¹ (84% S and 16% Pb). The lowest vibration that adds 0.1 or more is at 44 cm⁻¹ (96% Pb), and adds 0.36. The polar vibrations' mean frequency, weighted by what each adds and taken over inverse squares, is 105 cm⁻¹.", "The lowest optical vibration's kinetic energy is 87% Pb and 13% S, and the highest one's 90% S.", "The lowest frequency is too near zero to tell whether the crystal would distort, since for such a vibration a real one under 20 cm⁻¹ can't be told from an imaginary one.", "With so narrow a gap the electronic permittivity can be far off.", "The structure's symmetry forbids piezoelectricity.", "The remaining notes are on the crystal's structure and ground state.", "Started from a learned potential's guess instead, DFT relaxes the crystal into another form, with space group Fm-3m and 26.22 Å³ per atom, which is 14 meV per atom lower.", "The crystal lies 14 meV per atom above another structure of this formula, a measured one (COD 9013402) in space group Fm-3m."]}, "run_times": {"this_property": ["r²SCAN+rVV10 finite-difference Γ-point phonons with their ground state (8 atoms, 120 k-points): 81 s on 16 vCPUs (AMD EPYC).", "r²SCAN DFPT permittivity and Born charges with their ground state (8 atoms, 120 k-points, 288-point k-mesh for the field's response in a reduced basis): 3.6 min on 16 vCPUs (AMD EPYC).", "Together these used 79 vCPU-minutes."]}}